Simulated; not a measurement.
{"formula": "C20H24N2O14Rb2", "space_group": "P-1", "property": "surface energy and band edges", "of": {"face": "(0 1 0)", "termination": "H, with 2 H at 0.13 Å beneath it as cut"}, "method": {"name": "r²SCAN+rVV10 on a slab, with HSE06 for the band edges that are marked so", "program": "dft", "known_error": "In our tests on ten faces, ionisation energies were on average 0.4 eV off in HSE06 and 0.8 in r²SCAN, and up to 1.1 and 1.7 too low (MgO), and seven faces' affinities 0.3 and 0.4 eV off on average, and up to 0.9 and 1.2; the surface energy is untested."}, "notes": ["The band edges are the crystal's own, and leave out the face's states in the gap.", "Layers, chains or molecules can stay where the learned potential left them, with forces under the limit, so the outer atoms' moves are unsure.", "The slab is bare and stoichiometric. A learned potential (PET-OMat) chose its cut and starting positions, from which r²SCAN+rVV10 relaxed it, with its middle held. A reconstruction may have been missed.", "The remaining notes are on the crystal's structure and ground state.", "The gap in r²SCAN+rVV10 is typically 20 to 30% too narrow, by our tests."], "structure": {"cell": {"a": 5.821, "b": 6.591, "c": 17.419, "alpha": 96.84, "beta": 92.44, "gamma": 115.51}, "sites": [["Rb", "2i", 0.1212, 0.2128, 0.3991], ["C", "2i", 0.0677, 0.1383, 0.1034], ["C", "2i", 0.0665, 0.0001, 0.9669], ["C", "2i", 0.0694, 0.8665, 0.8271], ["C", "2i", 0.3145, 0.7678, 0.3364], ["C", "2i", 0.3279, 0.2747, 0.1073], ["C", "2i", 0.3309, 0.1408, 0.9724], ["C", "2i", 0.4592, 0.2769, 0.0418], ["C", "2i", 0.4714, 0.1397, 0.9043], ["C", "2i", 0.4754, -0.0037, 0.7689], ["C", "2i", 0.4952, 0.806, 0.2736], ["O", "2i", 0.0409, 0.2355, 0.2369], ["O", "2i", 0.1194, 0.8019, 0.3242], ["O", "2i", 0.1303, 0.3601, 0.8262], ["O", "2i", 0.1934, 0.3073, 0.5641], ["O", "2i", 0.2986, 0.7381, 0.0933], ["O", "2i", 0.3515, 0.7599, 0.5589], ["O", "2i", 0.3606, 0.6938, 0.3957], ["N", "2i", 0.3348, 0.9929, 0.8371], ["H", "2i", -0.0157, 0.3342, 0.8554], ["H", "2i", 0.0528, 0.309, 0.7724], ["H", "2i", 0.0786, 0.279, 0.6059], ["H", "2i", 0.2867, 0.5957, 0.5602], ["H", "2i", 0.351, 0.3005, 0.5843], ["H", "2i", 0.3192, 0.1757, 0.7028], ["H", "2i", 0.3454, 0.7687, 0.5035], ["H", "2i", 0.3379, 0.9888, 0.211], ["H", "2i", 0.3369, 0.616, 0.9544], ["H", "2i", 0.3697, 0.8334, 0.7315], ["H", "2i", 0.4346, 0.3798, 0.1611], ["H", "2i", 0.411, 0.6481, 0.232]], "relaxed_in": "r²SCAN+rVV10", "starting_structure": "a measured one from the Crystallography Open Database", "slab": {"atoms": 186, "thickness_A": 17.6, "surface_cell": {"a": 5.82, "b": 17.42, "gamma": 87.6}}}, "values": {"surface_energy_J_per_m2": 0.2, "ionisation_energy_eV": 6.29, "electron_affinity_eV": 4.32, "ionisation_energy_hse06_eV": 6.61, "electron_affinity_hse06_eV": 4.06, "gap_at_face_eV": 1.74, "filled_surface_states_above_valence_top_eV": 0.23, "tensile_surface_stress_averaged_over_directions_N_per_m": 0.0, "outer_atoms_move_out_from_slab_middle_A": {"H": 0.5}}, "ground_state": {"method": "r²SCAN+rVV10", "program": "dft", "energy_above_hull_meV_per_atom": 116, "magnetic_order": "none"}, "notes_on_the_results": {"notes": ["The cut breaks 2.0 Rb–O (2.87 Å) bonds per nm², besides 2.0 H···O (1.75 Å) hydrogen bonds, for the two new faces together."]}, "run_times": {"this_property": ["The learned potential PET-OMat, first guess at the structure, which DFT may not use (62 atoms): 40 s on 4 vCPUs (AMD EPYC).", "The learned potential PET-OMat, screening and relaxations of candidate slabs, 5 runs: from 13 s (at most 128 atoms) to 28 min (at most 200 atoms, 10 faces) on 16 vCPUs, summing to 57 min.", "r²SCAN+rVV10 relaxation in a fixed cell, 8 runs (cell with vacuum): from 41 s (186 atoms, 3 k-points, 9 steps) to 6.7 min (248 atoms, 3 k-points, 18 steps) on 16 vCPUs, summing to 20 min.", "r²SCAN+rVV10 single point, 15 runs: from 9 s (62 atoms, 6 k-points, cell with vacuum) to 3.3 min (248 atoms, 8 k-points, cell with vacuum) on 16 vCPUs, summing to 16 min.", "r²SCAN+rVV10 single point with band energies, 6 runs: from 22 s (62 atoms, 16 k-points, bands at 1 k-point) to 6.9 min (248 atoms, 8 k-points, bands at 17 k-points, cell with vacuum) on 16 vCPUs, summing to 14 min.", "HSE06 single point with band energies (62 atoms, 16 k-points, bands at 2 k-points): 58 s on 32 vCPUs (Intel Xeon).", "HSE06 single point, 4 runs (cell with vacuum): from 48 s (62 atoms, 6 k-points) to 2.9 min (186 atoms, 2 k-points) on 16 vCPUs (Intel Xeon), summing to 8.4 min.", "Together these used 31 vCPU-hours.", "These runs were for 4 cuts of its faces together."]}}